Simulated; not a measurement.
{"formula": "Sc3Ni2RhSn3", "space_group": "P-62m", "property": "surface energy and work function", "of": {"face": "(1 1 -2 0)", "terminations": ["2 Sc, with Sn at 0.62 Å beneath it as cut", "Sc, with Ni2Rh at 0.78 Å beneath it as cut"]}, "method": {"name": "r²SCAN on a slab", "program": "dft", "known_error": "In our r²SCAN tests, work functions were 0.2 eV too low on average and up to 0.7 (37 faces of 16 crystals), and five elements' mean surface energies within 21% of measurement; compounds' are untested."}, "notes": ["The slab has no spin, so any moment that Ni would take up at the face is left out.", "The surface stress is rough: in our test on one face of a metal, it went from 0.8 to 1.9 N/m with the mesh and the thickness.", "The slab's two sides differ, so its energy and stress are their means, and any pair of numbers is in the order of the terminations.", "The slab is bare and stoichiometric. A learned potential (PET-OMat) chose its cut and starting positions, from which r²SCAN relaxed it, with its middle held. A reconstruction may have been missed, and no other thickness was tried.", "The values leave out spin–orbit coupling."], "values": {"mean_surface_energy_J_per_m2": 1.61, "work_function_eV": [3.73, 3.78], "mean_tensile_surface_stress_averaged_over_directions_N_per_m": 0.0, "outer_atoms_move_out_from_slab_middle_A": [{"Sc": -0.41}, {"Sc": -0.26}]}, "structure": {"cell": {"a": 7.312, "c": 3.507}, "sites": [["Sc", "3f", 0.3934, 0, 0], ["Ni", "2d", "1/3", "2/3", 0.5], ["Rh", "1a", 0, 0, 0], ["Sn", "3g", 0.719, 0, 0.5]], "relaxed_in": "r²SCAN", "starting_structure": "a calculated one from the Open Quantum Materials Database", "slab": {"atoms": 27, "thickness_A": 11.0, "surface_cell": {"a": 3.51, "b": 12.66, "gamma": 90.0}}}, "ground_state": {"method": "r²SCAN", "program": "dft", "energy_above_hull_meV_per_atom": 15, "magnetic_order": "none"}, "notes_on_the_results": {"notes": ["The cut breaks 18.0 Sc–Sn (3.11 Å), 9.0 Sc–Ni (2.85 Å), 6.8 Sc–Rh (2.88 Å), 4.5 Ni–Sn (2.65 Å) and 4.5 Rh–Sn (2.70 Å) bonds per nm², for the two new faces together."]}, "run_times": {"this_property": ["The learned potential PET-OMat, first guess at the structure, which DFT may not use (9 atoms): 10 s on 4 vCPUs (AMD EPYC).", "The learned potential PET-OMat, screening and relaxations of candidate slabs, 3 runs (at most 112 atoms): from 57 s (1 face) to 6.3 min (10 faces) on 16 vCPUs, summing to 8.7 min.", "r²SCAN relaxation in a fixed cell, 4 runs (cell with vacuum, 5 steps): from 45 s (27 atoms, 33 k-points) to 86 s (36 atoms, 33 k-points) on 16 vCPUs, summing to 4.3 min.", "r²SCAN single point, 5 runs: from 65 s (18 atoms, 128 k-points, cell with vacuum) to 1.8 min (45 atoms, 49 k-points, cell with vacuum) on 16 vCPUs, summing to 7.0 min.", "r²SCAN single point, 3 runs (9 atoms): from 2.2 min (1,440 k-points) to 3.0 min (1,408 k-points) on 4 vCPUs (Intel Xeon), summing to 7.8 min.", "Together these used 5.9 vCPU-hours.", "These runs were for 4 cuts of its faces together."]}}